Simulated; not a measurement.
{"formula": "SrLa2Ta2N6", "space_group": "I4/mmm", "property": "spin–orbit splittings at the band edges", "method": {"name": "r²SCAN with spin–orbit coupling", "program": "dft", "known_error": "In our tests on 11 semiconductors with no atom heavier than tellurium, r²SCAN's split-off energies were typically 5% under the measured ones (in Carrier and Wei, arXiv:cond-mat/0403409), while its gaps are usually too narrow, and its spin splittings have had only one test against measurement (Sakano et al., arXiv:1205.3005)."}, "notes": ["The bands, and so the gap, were made self-consistent with spin–orbit coupling, with no atom moved.", "The crystal has an inversion, which with time reversal keeps every level twofold, so no band's spins are split.", "Coordinates of k are in the reciprocal axes of the conventional cell."], "caution": "The crystal's structure or ground state is in some doubt; see the notes after the results.", "values": {"r²SCAN_gap_without_the_coupling_eV": 0.35, "r²SCAN_gap_with_the_coupling_eV": 0.36, "valence_top_at": "zone-boundary point k = (0.5, 0.5, 0)", "conduction_bottom_at": "Γ", "valence_spin_splitting_meV": 0, "valence_spin_splitting_coefficient_α_eV_Å": 0, "conduction_spin_splitting_meV": 0, "conduction_spin_splitting_coefficient_α_eV_Å": 0}, "structure": {"cell": {"a": 4.079, "c": 20.369}, "sites": [["Sr", "2a", 0, 0, 0], ["La", "4e", 0, 0, 0.1794], ["Ta", "4e", 0, 0, 0.3957], ["N", "4e", 0, 0, 0.3021], ["N", "8g", 0, 0.5, 0.0895]], "relaxed_in": "r²SCAN", "starting_structure": "a calculated one, made by putting other elements into a structure from the Materials Project or the Crystallography Open Database and relaxing it with the learned potential PET-OMat"}, "ground_state": {"method": "r²SCAN", "program": "dft", "energy_above_hull_meV_per_atom": 0, "magnetic_order": "none"}, "notes_on_the_results": {"notes": ["Without the coupling, neither edge is a threefold level that lies clear of the other bands, so no split-off energy is given.", "The remaining notes are on the crystal's structure and ground state.", "In r²SCAN, a gap as narrow as this crystal's is often half the real one, or less."]}, "run_times": {"this_property": ["r²SCAN+SOC single point with band energies (11 atoms, 100 k-points, with a search for the band edges over many further k-points): 9 s on 16 vCPUs (AMD EPYC)."]}}